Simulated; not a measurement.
{"formula": "ErFeO3", "space_group": "Pnma", "property": "Bader charges", "method": {"name": "r²SCAN+U (U = 2.5 eV on Fe), with Bader's analysis of the density", "program": "our DFT code", "known_error": "In our tests on ten compounds of lanthanides with 4f in the core, our DFT code's charge on the lanthanide was 0.03 to 0.08 e higher than VASP's, and no other element's differed by more."}, "notes": ["A Bader charge is not an oxidation state: in a salt it's usually smaller, and in an alloy it also counts how the atoms share the space.", "Our own script averages the atoms' charges, and gives any maximum of the density on a bond between two like atoms of a non-metal or metalloid to those atoms.", "The remaining notes are on the crystal's structure and ground state.", "Er is calculated as trivalent, with its 4f electrons held in the core, so their moment and levels are left out. Its PAW file is pslibrary's, regenerated with an added f projector that was set by agreement with VASP.", "In our tests on oxides, the gap in r²SCAN with a U missed measured ones by 0.5 eV on average, and was about as often too wide as too narrow.", "r²SCAN+U can choose the wrong magnetic order, or give one to a crystal that really has none."], "structure": {"cell": {"a": 5.575, "b": 7.587, "c": 5.23}, "sites": [["Er", "4c", 0.0716, 0.25, 0.4789], ["Fe", "4a", 0, 0, 0], ["O", "4c", 0.4555, 0.25, 0.6194], ["O", "8d", 0.1941, 0.561, 0.6907]], "relaxed_in": "r²SCAN+U (U = 2.5 eV on Fe)", "starting_structure": "a measured one from the Crystallography Open Database"}, "values": {"mean_charges_e": {"Er": 2.2, "Fe": 1.89, "O": -1.36}, "mean_basin_volumes_Å3": {"Er": 12.2, "Fe": 7.3, "O": 11.9}}, "ground_state": {"method": "r²SCAN+U", "program": "our DFT code", "energy_above_hull_meV_per_atom": 0, "magnetic_order_without_4f_moments": "antiferromagnetic"}, "run_times": {"this_property": ["Our DFT code, r²SCAN+U single point with Bader charges (20 atoms, 200 k-points, spin-polarised): 37 s on 16 vCPUs (AMD EPYC)."]}}